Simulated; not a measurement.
{"subject": "Segregation of As in place of Si, at charge 0, to the Σ5 (210)[001] symmetric tilt boundary of Si (diamond)", "series": ["Guests in place of Si at the Σ5 (210)[001] symmetric tilt boundary of Si (diamond), in which the guest or its charge changes", "As in place of Si, at charge 0, at the grain boundaries of Si (diamond), in which the boundary changes"], "method": "Plane-wave PAW r²SCAN, at a cutoff of 390 eV, with no spin–orbit coupling, zero-point energy or entropy. The periodic cell has 144 sites and one guest for every 0.99 nm² of the boundary, 10.2 Å from its images. Its size is fixed, and its second boundary is 14.6 Å away. The learned potential PET-MAD proposed forms at the boundary from 33 starts. r²SCAN relaxed 7 of those forms, mostly the likeliest to be lowest, and then 9 distortions of its lowest. The perfect crystal, in a cell of 216 sites, was searched likewise. Throughout, the perfect crystal included, the guest replaces one Si atom. It may prefer another sort of site, which isn't compared here. A guest beside a vacancy wasn't tried, and a large one may lie lower there. Relaxations ran to 0.015 eV/Å, looser than the program's default, on 5 k-points with a Gaussian smearing of 0.01 eV. Each energy is a single point, with a search for lower electronic states, extrapolated to no smearing. The other cells' meshes are about as dense. The other methods are such single points on r²SCAN's lowest structures, scaled to their own volume of Si: HSE06 (300 eV, lengths × 0.999), DD-PBE0 (300 eV, lengths × 1.0024) and PBEsol (300 eV, lengths × 0.9978). DD-PBE0 is the dielectric-dependent hybrid, with 8.5% of exact exchange, from r²SCAN's ε∞ of the crystal. The hybrids' search is the program's lighter one, without its test of stability. Levels are one-electron energies, averaged over the k-points and counted from the perfect crystal's valence edge in the same method. Up to four near the gap are listed, if they lie in it or have a fifth of their weight near the guest. Neighbours are an element's atoms up to 1.25 times as far as its nearest. A Bader charge is left out where the program warned that the basins are ill-defined. A segregation energy is a form's energy less that of the guest's lowest form in the perfect crystal, so a negative one means that the boundary binds it. For that, the perfect crystal's form was copied to places in the middle of a grain of the same cell and relaxed there, and their mean is the zero. The other methods take one copy, and are corrected by how far that lies from the mean in r²SCAN. Whether the guest would dissolve or precipitate isn't tested.", "known_errors": "In our tests on 11 cases in semiconductors, twice the area moved the lowest segregation energy by 0.02 eV on average (5% of the mean size, and at most 0.15 eV). Harder searches on other potentials found a form over 0.05 eV lower, in the bulk or at the boundary, in none of 20 random cases.", "lab_check": "Too few measurements could be compared to pass or fail our segregation energies in semiconductors. The mean error of r²SCAN was 0.62 eV for 3 enthalpies in polycrystalline Si (52% of their size, with all of ours too weakly bound). The median of three of our higher-energy boundaries stood for a polycrystal.", "clean_boundary": {"method": "r²SCAN", "crystal": "diamond", "sigma": 5, "disorientation_deg": 36.87, "energy_J_m2": 0.424, "excess_volume_A": 0.03, "work_of_separation_J_m2": 2.96, "roomiest_hole_radius_A": 2.53, "roomiest_hole_radius_in_the_bulk_A": 2.36, "repeat_in_coincidence_cells": 1, "found_by": "A search of 1,396 trials on interatomic potentials, ranked by the learned PET-MAD, varied the grains' slide, the boundary's number of atoms and its repeat, at the crystal's composition. r²SCAN relaxed the lowest candidates, and this is the lowest of those that ended soundly, or the simplest that ties with it."}, "gap_of_the_perfect_crystal_eV": {"r²SCAN": 0.77, "HSE06": 1.13, "DD-PBE0": 0.99, "PBEsol": 0.47}, "doubts": ["Some of these results are doubtful; see the notes after them."], "in_the_perfect_crystal": [{"form": "in place of Si", "note": "An electron or hole lies mostly in the host's states.", "r²SCAN": {"site_without_the_guest": {"neighbours": "4 Si at a mean 2.36 Å", "Voronoi_volume_A3": 20.2}, "guest_to_neighbours_A": {"Si": [2.43, 2.43, 2.43, 2.43]}, "guest_Voronoi_volume_A3": 21.5, "largest_move_of_the_host_A": 0.07, "guest_Bader_charge_e": -1.19, "levels": []}}], "in_a_grains_middle": [{"form": "in place of Si", "note": "An electron or hole lies mostly in the host's states.", "r²SCAN": {"site_without_the_guest": {"neighbours": "4 Si at a mean 2.35 Å", "Voronoi_volume_A3": 20.2}, "guest_to_neighbours_A": {"Si": [2.42, 2.42, 2.43, 2.43]}, "guest_Voronoi_volume_A3": 21.5, "largest_move_of_the_host_A": 0.08, "guest_Bader_charge_e": -1.17, "levels": [], "copies_from_their_mean_eV": [-0.01, 0.0, 0.0, 0.0, 0.01, 0.01]}, "HSE06": {"levels": []}}], "at_the_boundary": [{"form": "in place of Si, 0.8 Å from the plane", "such_places_per_nm2": 6.04, "note": "An electron or hole lies mostly in the host's states.", "r²SCAN": {"site_without_the_guest": {"neighbours": "4 Si at a mean 2.35 Å", "Voronoi_volume_A3": 20.2}, "guest_to_neighbours_A": {"Si": [2.38, 2.4, 2.43, 2.48]}, "guest_Voronoi_volume_A3": 21.4, "largest_move_of_the_host_A": 0.07, "levels": [], "segregation_energy_eV": -0.11}, "HSE06": {"levels": []}}, {"form": "in place of Si, on the plane", "such_places_per_nm2": 3.02, "note": "An electron or hole lies mostly in the host's states.", "r²SCAN": {"site_without_the_guest": {"neighbours": "4 Si at a mean 2.37 Å", "Voronoi_volume_A3": 20.4}, "guest_to_neighbours_A": {"Si": [2.4, 2.4, 2.48, 2.48]}, "guest_Voronoi_volume_A3": 21.8, "largest_move_of_the_host_A": 0.09, "levels": [], "segregation_energy_eV": -0.07}}, {"form": "in place of Si, 2.6 Å from the plane (the tightest site)", "such_places_per_nm2": 6.04, "note": "An electron or hole lies mostly in the host's states.", "r²SCAN": {"site_without_the_guest": {"neighbours": "4 Si at a mean 2.34 Å", "Voronoi_volume_A3": 19.5}, "guest_to_neighbours_A": {"Si": [2.38, 2.39, 2.42, 2.44]}, "guest_Voronoi_volume_A3": 20.7, "largest_move_of_the_host_A": 0.09, "guest_Bader_charge_e": -1.23, "levels": [], "segregation_energy_eV": -0.07}}, {"form": "in place of Si, 1.9 Å from the plane", "such_places_per_nm2": 6.04, "note": "An electron or hole lies mostly in the host's states.", "r²SCAN": {"site_without_the_guest": {"neighbours": "4 Si at a mean 2.34 Å", "Voronoi_volume_A3": 20.2}, "guest_to_neighbours_A": {"Si": [2.4, 2.4, 2.41, 2.44]}, "guest_Voronoi_volume_A3": 21.6, "largest_move_of_the_host_A": 0.08, "levels": [], "segregation_energy_eV": 0.0}}, {"form": "in place of Si, 3.0 Å from the plane", "such_places_per_nm2": 6.04, "note": "An electron or hole lies mostly in the host's states.", "r²SCAN": {"site_without_the_guest": {"neighbours": "4 Si at a mean 2.38 Å", "Voronoi_volume_A3": 20.5}, "guest_to_neighbours_A": {"Si": [2.42, 2.44, 2.45, 2.52]}, "guest_Voronoi_volume_A3": 22.0, "largest_move_of_the_host_A": 0.11, "levels": [], "segregation_energy_eV": 0.02}}, {"form": "in place of Si, 1.1 Å from the plane (the roomiest site)", "such_places_per_nm2": 6.04, "r²SCAN": {"site_without_the_guest": {"neighbours": "4 Si at a mean 2.37 Å", "Voronoi_volume_A3": 21.0}, "guest_to_neighbours_A": {"Si": [2.39, 2.4, 2.5, 2.51]}, "guest_Voronoi_volume_A3": 22.5, "largest_move_of_the_host_A": 0.11, "levels": [{"eV": 0.97, "filling": 0.4, "share_on_the_guest": 0.04, "share_within_3.2_A": 0.21}], "segregation_energy_eV": 0.03}}], "lowest_form": {"segregation_energy_eV": {"r²SCAN": -0.11, "HSE06": -0.1, "DD-PBE0": -0.1, "PBEsol": -0.09}, "agreement": "The methods agree on the sign. In r²SCAN, HSE06, DD-PBE0 and PBEsol the boundary binds the guest. They span 0.02 eV, or 18% of the largest."}, "structure": {"about": "The lowest form at the boundary, relaxed in r²SCAN, in Å, from the guest outwards. The boundary is normal to z.", "cell": [[8.166, 6.087, 0.0], [-8.166, 6.087, 0.0], [0.0, 0.0, 29.277]], "atoms": "As 0.00 0.00 0.00; Si 1.32 0.63 -1.87; Si -1.39 -1.93 -0.35; Si 1.86 0.01 1.56; Si -1.88 1.41 0.78; Si 0.52 0.62 3.35; Si -2.29 -1.89 1.88; Si -0.83 2.40 2.63; Si 2.69 -1.26 -2.20; Si 2.65 2.41 -1.09; Si -2.78 -1.23 -2.21; Si -0.10 1.23 -3.61; Si -2.80 2.39 -1.12; Si -0.06 -3.69 -1.10; Si -3.65 -0.02 1.52; Si 3.64 1.38 0.75; Si -0.87 -1.25 3.72; Si 3.16 -1.91 1.87; Si -1.45 -0.64 -4.08; Si 1.32 -3.04 -2.90; Si 1.37 4.20 -0.35; Si -1.40 3.06 -2.89; Si 4.11 -1.90 -0.35; Si -4.18 0.63 -1.83; Si 0.43 4.20 1.87; Si 0.90 -4.72 0.77; Si 1.87 -3.70 2.63; Si -0.06 -2.43 -4.72; Si -0.04 4.86 -2.19; Si 0.48 -3.05 4.41; Si 5.44 -0.01 0.00; Si -5.46 -0.01 0.00; Si 1.89 1.22 5.13; Si 4.00 -0.64 -4.08; Si -2.24 3.04 4.41; Si 4.60 2.39 2.63; Si 4.04 3.04 -2.90; Si 1.31 1.84 -5.39; Si -4.92 0.63 3.35; Si 4.57 -1.24 3.71; Si -2.20 -0.64 5.60; Si 3.20 3.05 4.41; Si -3.56 1.22 5.13; Si 2.65 -0.02 -5.91; Si 3.24 -0.64 5.59; Si 2.66 3.66 -4.71; Si -2.80 -0.02 -5.91; Si 5.36 1.23 -3.61; Si -2.78 3.65 -4.72; Si -5.53 1.22 -3.61; Si 5.97 0.63 3.34; Si 1.28 -1.83 -6.56; Si 1.86 -2.44 6.24; Si 6.72 0.64 -1.82; Si -1.42 -4.24 -5.40; Si -4.14 1.84 -5.39; Si -0.84 -4.87 5.13; Si 0.49 1.84 6.91; Si -0.86 3.65 6.23; Si 7.26 -0.01 1.52; Si -6.32 -1.24 3.72; Si -0.85 -0.03 7.43; Si -3.59 -2.44 6.24; Si -0.07 2.46 -7.20; Si 0.52 5.45 5.60; Si -1.42 0.59 -7.73; Si -1.44 4.26 -6.56; Si -4.16 -1.83 -6.56; Si -6.89 -0.64 -4.08; Si 0.51 -1.83 8.08; Si -2.23 -4.25 6.91; Si -0.06 -1.22 -8.40; Si 2.65 -3.63 -7.21; Si -2.80 -3.63 -7.21; Si -4.95 1.84 6.91; Si 4.03 0.59 -7.73; Si 4.59 -0.03 7.43; Si 1.87 2.45 8.72; Si -2.21 4.26 8.08; Si -0.86 -3.63 8.73; Si -2.23 0.59 9.24; Si 1.28 3.07 -9.04; Si -4.93 -1.83 8.08; Si -1.45 -3.02 -9.04; Si -6.30 -0.03 7.43; Si -3.58 2.45 8.73; Si 3.21 0.59 9.24; Si 2.63 1.20 -9.51; Si -2.81 1.20 -9.51; Si 8.09 -0.02 -5.91; Si 5.38 -1.22 -8.40; Si -5.51 -1.22 -8.40; Si 1.86 -1.22 9.92; Si 1.32 -0.62 -10.23; Si 4.00 -3.02 -9.04; Si -6.86 0.59 -7.73; Si -3.59 -1.22 9.92; Si -0.09 -4.88 -9.51; Si 0.49 -5.50 9.24; Si 0.52 3.07 10.56; Si -4.13 -0.62 -10.23; Si -0.87 4.86 9.92; Si -0.84 1.20 11.03; Si -2.21 -3.02 10.56; Si 3.24 -3.02 10.56; Si 2.67 -2.42 -10.92; Si -0.05 3.67 -10.92; Si -2.77 -2.42 -10.92; Si -1.45 1.79 -11.30; Si 0.48 -0.62 11.75; Si 4.60 1.20 11.03; Si -0.08 0.03 -12.02; Si 3.99 1.79 -11.30; Si 1.27 -4.29 -11.30; Si 6.76 -0.62 -10.23; Si -0.88 -2.42 12.44; Si -6.29 1.20 11.03; Si -4.97 -0.62 11.75; Si -1.35 -1.77 -12.77; Si 1.84 3.67 12.44; Si -2.20 1.79 12.81; Si 5.37 0.03 -12.02; Si 5.92 -0.62 11.75; Si -5.52 0.03 -12.01; Si 3.24 1.79 12.81; Si 4.56 -2.42 12.44; Si 0.52 -4.29 12.81; Si 4.09 -1.77 -12.77; Si 1.37 4.32 -12.77; Si 2.71 2.43 -13.12; Si -0.02 -3.65 -13.12; Si -2.74 2.43 -13.12; Si 1.87 0.03 13.53; Si 0.90 1.05 -13.88; Si -3.58 0.03 13.53; Si -2.30 -1.77 14.29; Si -4.55 1.05 -13.88; Si 3.14 -1.77 14.29; Si -0.91 2.43 14.64; Si 0.42 4.32 14.29; Si 1.81 -3.65 14.64; Si 6.34 1.05 -13.88; Si 7.31 0.03 13.53; Si 4.53 2.43 14.64"}, "notes_on_the_results": {"doubts": ["In r²SCAN, in the perfect crystal, an electron or hole lies mostly in the host's states and not at the guest, so the energy depends on the cell's size and k-points.", "In r²SCAN, HSE06, DD-PBE0 and PBEsol, in a grain's middle and at the boundary, an electron or hole lies mostly in the host's states and not at the guest, so the energy depends on the cell's size and k-points.", "In DD-PBE0, in a grain's middle and at the boundary, the program questioned a state or an energy (uneven_filling)."]}, "run_times": ["relaxations with the learned potential PET-MAD, which propose the guest's sites, 2 runs (144 to 216 atoms): 53 to 84 s each on 16 vCPUs (AMD EPYC).", "r²SCAN relaxation, 25 runs (144 to 216 atoms): 48 to 1,684 s each on 8 vCPUs (AMD EPYC).", "r²SCAN relaxation, in which at least one calculation stopped for want of memory, 4 runs: 156 to 202 s each on 8 vCPUs (AMD EPYC).", "r²SCAN relaxation, 2 runs (216 atoms): 19 to 31 s each on one H100.", "r²SCAN relaxation, 2 runs (216 atoms): 27 to 28 s each on one H200.", "r²SCAN single point, with a search for lower electronic states, in the DFT code, 2 runs (216 atoms): 13 to 22 s each on one H200.", "r²SCAN band edges of the perfect crystal (2 atoms): 3 s on 16 vCPUs (AMD EPYC).", "r²SCAN single point, with a search for lower electronic states, in the DFT code, 13 runs (144 atoms): 184 to 397 s each on 8 vCPUs (AMD EPYC).", "HSE06 stresses of the perfect crystal, for its lattice, in the DFT code (2 atoms): 7 s on 16 vCPUs (AMD EPYC).", "HSE06 single point, with a search for lower electronic states, in the DFT code, 3 runs (144 atoms): 18 to 36 s each on one H200.", "HSE06 band edges of the perfect crystal (2 atoms): 5 s on 16 vCPUs (AMD EPYC).", "r²SCAN electronic permittivity of the perfect crystal (2 atoms): 3 s on 16 vCPUs (AMD EPYC).", "DD-PBE0 stresses of the perfect crystal, for its lattice, in the DFT code (2 atoms): 12 s on 16 vCPUs (AMD EPYC).", "DD-PBE0 single point, with a search for lower electronic states, in the DFT code, 3 runs (144 atoms): 16 to 23 s each on one H200.", "DD-PBE0 band edges of the perfect crystal (2 atoms): 5 s on 16 vCPUs (AMD EPYC).", "PBEsol stresses of the perfect crystal, for its lattice, in the DFT code (2 atoms): 3 s on 16 vCPUs (AMD EPYC).", "PBEsol single point, with a search for lower electronic states, in the DFT code, 3 runs (144 atoms): 110 to 184 s each on 8 vCPUs (AMD EPYC).", "PBEsol band edges of the perfect crystal (2 atoms): 3 s on 16 vCPUs (AMD EPYC)."]}